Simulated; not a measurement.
{"formula": "Hf2ZrAuN", "space_group": "P4/mmm", "property": "Bader charges", "method": {"name": "r²SCAN, with Bader's analysis of the density", "program": "our DFT code", "known_error": "In our tests on over 100 crystals, our DFT code's and VASP's mean charges of an element differed by 0.01 e in the median, and by about 0.3 e at most, in perchlorates, where our DFT code's match a calculation with all the electrons."}, "notes": ["A Bader charge is not an oxidation state: in a salt it's usually smaller, and in an alloy it also counts how the atoms share the space.", "Our own script averages the atoms' charges, and gives any maximum of the density on a bond between two like atoms of a non-metal or metalloid to those atoms.", "Electrons between the atoms, as in an electride, count as an atom's unless the density has a maximum there.", "The values leave out spin–orbit coupling."], "structure": {"cell": {"a": 4.388, "c": 4.442}, "sites": [["Hf", "2e", 0, 0.5, 0.5], ["Zr", "1a", 0, 0, 0], ["Au", "1c", 0.5, 0.5, 0], ["N", "1b", 0, 0, 0.5]], "relaxed_in": "r²SCAN", "starting_structure": "a calculated one from the Alexandria database"}, "values": {"mean_charges_e": {"Hf": 1.5, "Zr": 1.52, "Au": -2.39, "N": -2.12}, "mean_basin_volumes_Å3": {"Hf": 14.8, "Zr": 14.3, "Au": 30.1, "N": 11.6}}, "ground_state": {"method": "r²SCAN", "program": "our DFT code", "energy_above_hull_meV_per_atom": 103, "magnetic_order": "none"}, "run_times": {"this_property": ["Our DFT code, r²SCAN single point with Bader charges (5 atoms, 1,008 k-points): 15 s on 4 vCPUs (AMD EPYC)."]}}